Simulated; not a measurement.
{"formula": "Ag2Au8Zn", "space_group": "C2/m", "property": "electric field gradients and quadrupole couplings", "method": {"name": "r²SCAN", "program": "dft", "known_error": "These runs use's own PAW data, which differ from the ground state's."}, "notes": ["The gradients are for atoms at rest. Vzz is the tensor's principal value of largest size. A coupling is the size of eQVzz/h, for the isotope's tabulated quadrupole moment Q (Stone, IAEA, INDC(NDS)-0833, 2021). A site's number counts its element's sites in the structure's order.", "Spin–orbit coupling is left out, which can move the gradients at and beside Au. In our tests it moved some heavy elements' by next to nothing, and Bi's in Bi₂Se₃ by over half."], "caution": "Some of these results are doubtful; see the notes after them.", "values": {"sites": {"Ag": {"Vzz_1e21_V_per_m2": -1.01, "asymmetry": 0.61}, "Au1": {"Vzz_1e21_V_per_m2": -3.85, "asymmetry": 0.94, "Vzz_axis": "along b", "isotope": "197Au", "quadrupole_coupling_size_MHz": 50.9, "highest_NQR_line_MHz": 28.9}, "Au2": {"Vzz_1e21_V_per_m2": -4.27, "asymmetry": 0.89, "Vzz_axis": "along b", "isotope": "197Au", "quadrupole_coupling_size_MHz": 56.4, "highest_NQR_line_MHz": 31.7}, "Au3": {"Vzz_1e21_V_per_m2": -7.9, "asymmetry": 0.42, "Vzz_axis": "at 43° to its shortest bond (to Au)", "isotope": "197Au", "quadrupole_coupling_size_MHz": 104, "highest_NQR_line_MHz": 53.8}, "Au4": {"Vzz_1e21_V_per_m2": -6.57, "asymmetry": 0.33, "Vzz_axis": "at 38° to its shortest bond (to Au)", "isotope": "197Au", "quadrupole_coupling_size_MHz": 86.9, "highest_NQR_line_MHz": 44.2}, "Zn": {"Vzz_1e21_V_per_m2": 0.64, "asymmetry": 0.76, "isotope": "67Zn", "quadrupole_coupling_size_MHz": 1.9, "highest_NQR_line_MHz": 0.523}}}, "structure": {"cell": {"a": 14.741, "b": 4.107, "c": 6.472, "beta": 105.27}, "sites": [["Ag", "4i", 0.2754, 0, 0.3676], ["Au", "4i", 0.0896, 0, 0.4402], ["Au", "4i", 0.1798, 0, 0.9095], ["Au", "4i", 0.3651, 0, 0.8243], ["Au", "4i", 0.4548, 0, 0.2695], ["Zn", "2a", 0, 0, 0]], "relaxed_in": "r²SCAN", "starting_structure": "a calculated one from the Alexandria database"}, "ground_state": {"method": "r²SCAN", "program": "dft", "energy_above_hull_meV_per_atom": 13, "magnetic_order": "none"}, "notes_on_the_results": {"notes": ["At Au1, a coarser mesh of k-points changes the gradient by 6%.", "At Au2, a coarser mesh of k-points changes the gradient by 8%.", "By Löwdin's projections in the DFT code, Au2's d orbitals hold 9.78 electrons, and dxy + dx²−y² − (dxz + dyz)/2 − dz² is 0.00, with z along the axis of Vzz; Au3's d orbitals hold 9.79 electrons, and dxy + dx²−y² − (dxz + dyz)/2 − dz² is +0.01, with z along the axis of Vzz; Au4's d orbitals hold 9.78 electrons, and dxy + dx²−y² − (dxz + dyz)/2 − dz² is +0.01, with z along the axis of Vzz. These counts move charge from anions to cations, so they compare only between sites with like neighbours, and to about 0.03 electron. A positive imbalance makes Vzz more positive, but uneven p orbitals, which aren't counted, often outweigh it.", "The gradient at Au1, Au2, Au3 and Au4 is less sure than the known error says. Those of linear gold(I) were 11 to 38% too small, and those of square-planar gold(III) up to 1.9 mm/s off, most of all where the measured one is near zero.", "At Ag and Zn, a coarser mesh of k-points may change the gradient by up to a quarter, or by 0.04 × 10²¹ V/m² where it is small.", "Where the asymmetry is near 1, Vzz's sign and axis say little."]}, "run_times": {"this_property": ["r²SCAN single point with electric field gradients (11 atoms, 1,080 k-points): 36 s on 16 vCPUs (Intel Xeon).", "r²SCAN single point with electric field gradients on a coarser k-mesh as a check (11 atoms, 450 k-points): 34 s on 4 vCPUs (Intel Xeon).", "r²SCAN single point (11 atoms, 512 k-points): 24 s on 16 vCPUs (AMD EPYC).", "Together these used 18 vCPU-minutes."]}}